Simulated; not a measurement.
{"formula": "Sr2Pt7Ga12", "space_group": "P-6", "property": "Bader charges", "method": {"name": "r²SCAN, with Bader's analysis of the density", "program": "our DFT code", "known_error": "In our tests on over 100 crystals, our DFT code's and VASP's mean charges of an element differed by 0.01 e in the median, and by about 0.3 e at most, in perchlorates, where our DFT code's match a calculation with all the electrons."}, "notes": ["Sites are numbered by element in the order of the structure's list, and are given only where an element's atoms differ by 0.05 e or more.", "A Bader charge is not an oxidation state: in a salt it's usually smaller, and in an alloy it also counts how the atoms share the space.", "Our own script averages the atoms' charges, and gives any maximum of the density on a bond between two like atoms of a non-metal or metalloid to those atoms.", "Electrons between the atoms, as in an electride, count as an atom's unless the density has a maximum there.", "The values leave out spin–orbit coupling."], "values": {"mean_charges_e": {"Sr": 1.41, "Pt": -1.33, "Ga": 0.54}, "charges_of_unlike_sites_e": {"Pt1": -1.16, "Pt2": -1.27, "Pt3": -1.44, "Ga1": 0.43, "Ga2": 0.6, "Ga3": 0.48, "Ga4": 0.64}, "mean_basin_volumes_Å3": {"Sr": 17.6, "Pt": 23.6, "Ga": 13.9}}, "structure": {"cell": {"a": 10.113, "c": 4.149}, "sites": [["Sr", "1a", 0, 0, 0], ["Sr", "1d", "1/3", "2/3", 0.5], ["Pt", "1e", "2/3", "1/3", 0], ["Pt", "3j", 0.0269, 0.4491, 0], ["Pt", "3k", 0.25, 0.2412, 0.5], ["Ga", "3j", 0.1431, 0.7478, 0], ["Ga", "3j", 0.374, 0.1975, 0], ["Ga", "3k", 0.0202, 0.2783, 0.5], ["Ga", "3k", 0.5394, 0.4168, 0.5]], "relaxed_in": "r²SCAN", "starting_structure": "a calculated one from the Alexandria database"}, "ground_state": {"method": "r²SCAN", "program": "our DFT code", "energy_above_hull_meV_per_atom": 20, "magnetic_order": "none"}, "run_times": {"this_property": ["Our DFT code, r²SCAN single point with Bader charges (21 atoms, 300 k-points): 19 s on 16 vCPUs (AMD EPYC)."]}}